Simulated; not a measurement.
{"property": "XPS core-level shifts at a defect", "host": "wurtzite ZnO", "formula": "ZnO", "space_group": "P6_3mc", "defect": "Na on a site of Zn next to a vacancy of O", "symbol": "Na_Zn–v_O(-1)", "charge": -1, "series": ["Core-level shifts of Na in wurtzite ZnO", "Core-level shifts of the host's atoms around a guest on a site of Zn next to a vacancy of O in wurtzite ZnO"], "method": "Every value is calculated by DFT, and not measured, in the plane-wave PAW program VASP 6.6.1. The cell has 140 sites, on a lattice from r²SCAN in our DFT code, with one mean-value k-point, a cutoff of 410 eV, a finer grid for the density than usual and the PAW files Na_pv, O and Zn. The start is the lowest state of this charge in an earlier search of many sites, shapes and spins, in r²SCAN and HSE06. Its relaxation is in the meta-GGA r²SCAN, as a closed shell. That state's bonds, charges and core levels are used to choose at most three atoms, within 5.5 Å of the defect. On that structure, r²SCAN, the screened hybrid HSE06 and the GGA PBEsol give each one's binding energy as the difference of two total energies (ΔSCF), without and with a whole core hole. Its electron leaves the cell, the valence electrons relax, and the atoms and the other core electrons are held. The hole has no spin, and there is no spin–orbit coupling. Such an energy holds a constant of the PAW file, so only its shift is given, from a reference in the same supercell. Our own code aligns each cell with the perfect one by its far atoms' core levels, and takes out the potential of a charged defect's images, as Kumagai and Oba's point charges (Phys. Rev. B 89, 195205) in the crystal's calculated static permittivity. Bader charges are from critic2, with the smooth valence density summed in the whole density's basins, so they can differ from all-electron ones. The warm-ups start from neutral atoms' density, which in a charged cell draws a harmless warning from VASP's mixer (BRMIX).", "definitions": "A positive shift is to a higher binding energy. It's that between two peaks of one sample, with one Fermi level, in the limit of few defects. A defect that moves the Fermi level also moves all the peaks together, which isn't counted. A charged defect's own potential is counted, with no screening by free carriers or by a nearby defect of the other sign. The initial-state part is from the Kohn–Sham core level in the ground state, and the screening part is the rest, which is negative where the electrons screen the hole better than at the reference. The final state is the one that an SCF with a closed shell reached, and there are no satellites, widths or intensities. Few atoms lie beside a dilute defect, so a shift doesn't show that its peak could be seen. A small v is a vacancy.", "lab_check": "This method missed its lab check, whose mark was a mean miss of 25%. On 36 shifts of a host's atom with one or two known bonds changed, r²SCAN's mean miss was 0.63 eV, or 56% of the measured shifts' mean size (59% in HSE06 and 52% in PBEsol). Of the 34 that were measured at 0.3 eV or more, it gave 33 the right sign and 1 almost no shift, but it gave the smaller shift of Si–H in silicon the wrong sign. All are lines of O, C, Si, Ge or As, so no metal's line was checked, and none was measured at a lone defect in a bulk crystal. They are of the same bond at a surface, at an interface or in a film, where its strain, screening and charge differ. Our shift was too large in 13 of the 14 where our defect was charged (mostly O–H), and too small in 15 of the 22 where it was neutral. On 6 shifts between two forms of a guest, mostly in heavily doped or implanted samples, r²SCAN's mean miss was 2.55 eV (89%), with every sign right. Most of that miss is from two shifts in SiO₂ between forms of opposite charge, which it made about 2.5 times too large.", "known_error": "In our tests in r²SCAN, a cell about twice as large moved 35 shifts at 16 charged defects by a mean 0.02 eV (1.5% of their mean size) and at most 0.08, and 12 shifts at 6 neutral ones by a mean 0.04 eV (6%) and at most 0.15, at a deep defect in silicon. A cutoff of 600 eV with harder PAW files for the light elements moved 20 shifts by a mean 0.01 eV (0.7%). Like atoms' core levels in the perfect cells differ by up to 0.04 eV, and mostly by under 0.01, so a shift of under 0.1 eV means little. Searching 61 defects again, with three times the random moves, found a lower state at 7 of their 183 stable charges (4%).", "notes": ["Any electrons in the empty site are counted in its neighbours' Bader charges, and can be shared out unevenly among like atoms, so only their sum is reliable."], "lines": [{"line": "Na 1s", "atom": "Na1", "which": "the defect's own Na", "neighbours_in_r²SCAN": "3 O at 2.16 to 2.18 Å", "Bader_charge_in_r²SCAN_e": 0.83, "against": "the line of Na_Zn(-1) in the same crystal", "shift_eV": {"r²SCAN": 0.46, "HSE06": 0.45, "PBEsol": 0.44}, "agreement_between_methods": "The three methods agree on the sign. They span 0.02 eV, or 4% of their mean size.", "parts_in_r²SCAN_eV": {"initial_state": 0.68, "screening": -0.22}, "alignment_and_images_included_in_r²SCAN_eV": -0.02, "reference_sites_in_r²SCAN": [{"neighbours": "4 O at 2.18 to 2.20 Å", "Bader_charge_e": 0.84}]}, {"line": "Zn 2p", "atom": "Zn2", "which": "the Zn whose bonds the defect changes most, or one of several such, which is on or near a site of its own, 1.7 Å from the nearest part of the defect", "neighbours_in_r²SCAN": "3 O at 2.01 to 2.03 Å and 2 Zn at 2.72 to 2.73 Å", "Bader_charge_in_r²SCAN_e": 0.86, "against": "the line of Zn in the perfect crystal", "shift_eV": {"r²SCAN": -0.06, "HSE06": -0.11, "PBEsol": -0.04}, "agreement_between_methods": "The three methods don't settle the sign, as at least one is within 0.1 eV of zero. They span 0.07 eV.", "parts_in_r²SCAN_eV": {"initial_state": 0.56, "screening": -0.62}, "alignment_and_images_included_in_r²SCAN_eV": -0.37, "reference_sites_in_r²SCAN": [{"neighbours": "4 O at 1.97 to 1.98 Å", "Bader_charge_e": 1.27}]}, {"line": "O 1s", "atom": "O6", "which": "the O whose bonds the defect changes most, or one of several such, which is on or near a site of its own, 2.2 Å from the nearest part of the defect", "neighbours_in_r²SCAN": "3 Zn at 1.92 to 1.93 Å and 1 Na at 2.17 Å", "Bader_charge_in_r²SCAN_e": -1.3, "against": "the line of O in the perfect crystal", "shift_eV": {"r²SCAN": -1.08, "HSE06": -1.12, "PBEsol": -1.06}, "agreement_between_methods": "The three methods agree on the sign. They span 0.06 eV, or 6% of their mean size.", "parts_in_r²SCAN_eV": {"initial_state": -1.21, "screening": 0.13}, "alignment_and_images_included_in_r²SCAN_eV": -0.37, "reference_sites_in_r²SCAN": [{"neighbours": "4 Zn at 1.97 to 1.98 Å", "Bader_charge_e": -1.27}]}], "structure_in_r²SCAN": {"shape": "One Na lies on a 4-fold site of Zn, with 3 O at 2.16 to 2.18 Å. A 4-fold site of O is empty, 1.97 Å from the Na.", "largest_force_eV_per_Å": 0.03, "triplet_above_the_closed_shell_at_this_structure_and_k_point_eV": 1.91, "nearest_and_most_shifted_atoms": {"columns": "atom, x, y and z (Å from the defect's middle), Bader charge (e), and initial-state shift (eV; Na 1s, O 1s and Zn 2p) from its own site in the perfect crystal, or for one of the defect's own atoms from its reference", "rows": ["Na1 -0.808 0.466 0.310 +0.83 +0.68", "Zn2 2.245 0.276 0.198 +0.86 +0.56", "Zn3 0.885 -2.086 0.200 +0.86 +0.57", "Zn4 0.884 -0.511 -2.017 +0.87 +0.58", "O5 -0.814 2.523 -0.363 -1.30 -1.20", "O6 -2.593 -0.558 -0.369 -1.30 -1.21", "O7 -0.813 0.468 2.492 -1.30 -1.11", "O8 -0.729 0.423 -2.823 -1.28 -0.33", "O9 2.407 0.446 2.208 -1.27 -0.34", "O10 0.821 -2.309 2.211 -1.27 -0.34", "O11 2.395 2.239 -0.289 -1.28 -0.34", "O12 -0.738 -3.196 -0.292 -1.27 -0.33", "O13 2.412 0.445 -2.902 -1.27 -0.35", "O14 0.821 -2.310 -2.906 -1.27 -0.36", "Zn15 -0.799 2.336 -2.279 +1.26 -0.46", "Zn16 -2.422 -0.479 -2.287 +1.26 -0.47", "Zn17 -4.062 0.465 0.317 +1.27 -0.49", "Zn18 -2.430 3.297 0.316 +1.27 -0.48"]}, "references": {"Na_Zn(-1)": "One Na lies on a 4-fold site of Zn, with 4 O at 2.18 to 2.20 Å."}, "primitive_cell_Å": ["3.2354 0.0000 0.0000", "-1.6177 2.8020 0.0000", "0.0000 0.0000 5.2115"], "supercell_matrix": [[2, 4, -1], [1, -3, -1], [-4, -3, -1]], "nearest_image_Å": 12.4}, "run_times": ["r²SCAN relaxation in VASP, with core levels and a triplet's single point, 2 runs (139 to 140 atoms): 674 to 1,372 s each on 16 vCPUs (AMD EPYC).", "r²SCAN relaxation of the perfect cell in VASP, with core levels (140 atoms): 606 s on 16 vCPUs (AMD EPYC).", "r²SCAN single point in VASP, and its Bader charges in critic2, 3 runs (139 to 140 atoms): 365 to 525 s each on 16 vCPUs (AMD EPYC).", "r²SCAN single points without a core hole and with each, in VASP, from a semilocal warm-up, 4 runs (139 to 140 atoms): 590 to 1,144 s each on 16 vCPUs (AMD EPYC).", "HSE06 single point without a core hole, in VASP, from a semilocal warm-up, 3 runs (139 to 140 atoms): 999 to 1,985 s each on 16 vCPUs (AMD EPYC, Intel Xeon).", "HSE06 single point with a core hole, in VASP, from a semilocal warm-up, 6 runs (139 to 140 atoms): 994 to 1,996 s each on 16 vCPUs (AMD EPYC, Intel Xeon).", "PBEsol single points without a core hole and with each, in VASP, from a semilocal warm-up, 4 runs (139 to 140 atoms): 437 to 687 s each on 16 vCPUs (AMD EPYC, Intel Xeon).", "PBEsol single point without a core hole, in VASP, from a semilocal warm-up (140 atoms): 241 s on 16 vCPUs (AMD EPYC)."]}